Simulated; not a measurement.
{"formula": "La2Pd3ZnP4", "space_group": "P-4m2", "property": "relaxed structure and formation energy", "method": {"name": "r²SCAN", "program": "dft", "known_error": "On compounds other than oxides and halides in our tests, it missed measured formation enthalpies by 0.06 eV per atom and volumes by 1.6% on average. Its competing phases and elements may have used any of our builds. Put on one zero, their energies agreed within 0.13 meV per atom in nine of ten, but about one magnetic run in fifty ended in another state."}, "notes": ["A learned potential took the relaxation's first steps, and DFT finished it. No distortion of lower symmetry was looked for, except any that an order of spins or orbitals brings, so the crystal may be unstable against one.", "The hull is built from a list of measured and predicted phases of these elements, in the same method. Most of those were relaxed by a learned potential and then loosely by DFT, which in a few left the potential's cell as it was.", "In our tests the cohesive energies of 22 transition metals missed by 0.4 eV per atom on average, and a compound carries its elements' errors in proportion.", "The states at the Fermi level are averaged over about 0.1 eV.", "A label such as Pd1 counts that element's sites, in the structure's order.", "Our list of phases has no other structure of this formula, so none was compared."], "values": {"formation_energy_eV_per_atom": -0.988, "energy_above_hull_meV_per_atom": 85, "cohesive_energy_eV_per_atom": 4.51, "band_gap_eV": 0.0, "states_at_fermi_level_per_eV_per_atom": 0.37, "unenhanced_sommerfeld_coefficient_mJ_per_K2_per_mol_of_atoms": 0.86, "density_g_per_cm3": 7.19, "volume_Å3_per_atom": 18.17, "magnetic_order": "none", "dimensions_of_bonding": 3, "is_polar": false, "nearest_neighbours_Å": {"Pd–P": 2.42, "Zn–P": 2.53, "La–P": 3.18}, "neighbours": {"La": "8 P (4 at 3.18 and 4 at 3.30 Å), 7 Pd (2 at 3.31, 4 at 3.32 and 1 at 3.40 Å) and 2 Zn at 3.31 Å [1 more P at 3.79 Å]", "Pd1": "4 P at 2.53 Å, 4 Zn at 3.07 Å and 4 La at 3.31 Å [PdP₄ tetrahedron, angles 105 to 118°]", "Pd2": "5 P (4 at 2.42 and 1 at 2.45 Å) and 5 La (4 at 3.32 and 1 at 3.40 Å) [distorted PdP₅ square pyramid]", "Zn": "4 P at 2.53 Å, 4 Pd at 3.07 Å and 4 La at 3.31 Å [ZnP₄ tetrahedron, angles 105 to 118°]", "P1 and P2": "4 Pd at 2.42 Å and 4 La at 3.18 Å", "P3": "3 Pd (1 at 2.45 and 2 at 2.53 Å), 2 Zn at 2.53 Å and 4 La at 3.30 Å"}, "shortest_distances_of_other_pairs_Å": {"Pd–Pd": 3.74}, "lowest_mixture_of_other_formulas": [{"formula": "LaP", "space_group": "Fm-3m", "share_of_atoms": 0.286, "formation_energy_eV_per_atom": -1.823, "structure_is_from": "the Materials Project"}, {"formula": "PdP2", "space_group": "C2/c", "share_of_atoms": 0.257, "formation_energy_eV_per_atom": -0.497, "structure_is_from": "the Materials Project"}, {"formula": "La2Pd4P3", "space_group": "I-4m2", "share_of_atoms": 0.257, "formation_energy_eV_per_atom": -1.188, "structure_is_by_analogy": true}, {"formula": "PdZn", "space_group": "P4/mmm", "share_of_atoms": 0.2, "formation_energy_eV_per_atom": -0.596, "structure_is_from": "the Materials Project"}], "energy_above_that_mixture_meV_per_atom": 85}, "structure": {"cell": {"a": 4.342, "c": 9.637}, "sites": [["La", "2g", 0, 0.5, 0.2589], ["Pd", "1a", 0, 0, 0], ["Pd", "2g", 0, 0.5, 0.6112], ["Zn", "1b", 0.5, 0.5, 0], ["P", "1c", 0.5, 0.5, 0.5], ["P", "1d", 0, 0, 0.5], ["P", "2g", 0, 0.5, 0.8653]], "relaxed_in": "r²SCAN", "before_relaxation": {"source": "a calculated one from the Alexandria database", "space_group": "P-4m2", "cell": {"a": 4.351, "c": 9.681}, "sites": [["La", "2g", 0, 0.5, 0.2585], ["Pd", "1a", 0, 0, 0], ["Pd", "2g", 0, 0.5, 0.6123], ["Zn", "1b", 0.5, 0.5, 0], ["P", "1c", 0.5, 0.5, 0.5], ["P", "1d", 0, 0, 0.5], ["P", "2g", 0, 0.5, 0.8648]]}}, "notes_on_the_results": {"notes": ["Through its 8 P, La shares faces with 4 La and 5 Pd, edges with 4 La, 2 Pd and 2 Zn, and corners with 4 La, 8 Pd and 4 Zn. Through its 4 P, Pd1 shares edges with 4 La and 4 Zn, and corners with 8 La and 8 Pd (Pd–P–Pd 118 to 121°). Through its 5 P, Pd2 shares faces with 5 La, edges with 4 Pd, and corners with 4 La, 6 Pd (Pd–P–Pd 121 to 127°) and 2 Zn. Through its 4 P, Zn shares edges with 4 La and 4 Pd, and corners with 8 La, 4 Pd and 4 Zn (Zn–P–Zn 118°).", "The formation energy is relative to double hcp La, fcc Pd (ferromagnetic in r²SCAN, unlike the real metal; the moments lower that metal by about 10 meV per Pd atom), hcp Zn and black P (measured enthalpies usually start from red P or else from white P, which lies higher).", "No lower state came from starting with parallel or opposed spins."]}, "run_times": {"relaxation_and_ground_state": ["The learned potential PET-MAD, first guess at the structure, which DFT may not use (10 atoms): 15 s on 4 vCPUs (AMD EPYC).", "r²SCAN single point, 8 runs (10 atoms): from 10 s (192 k-points, light settings) to 27 s (486 k-points) on 4 vCPUs (AMD EPYC), summing to 2.5 min.", "r²SCAN single point, 4 runs (20 atoms, spin-polarised, light settings): from 15 s (98 k-points) to 24 s (96 k-points) on 16 vCPUs (AMD EPYC), summing to 74 s.", "r²SCAN relaxation (10 atoms, 216 k-points, 5 steps): 26 s on 4 vCPUs (AMD EPYC).", "r²SCAN relaxation (10 atoms, 486 k-points, 4 steps): 15 s on 16 vCPUs (AMD EPYC).", "r²SCAN single point with band energies (10 atoms, 256 k-points, bands at 126 k-points): 15 s on 16 vCPUs (AMD EPYC).", "Together these used 40 vCPU-minutes."]}}